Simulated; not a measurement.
{"series": "The hops that limit the travel of guests with a vacancy of Ga in wurtzite GaN, at the charge -4", "what_changes": "the guest", "about": "These values are gathered from the members' own records, and the series may have further members that aren't given here. A pair of members is compared in the methods that have both. The methods disagree on it if two put it in opposite orders, each by more than any stated margin, and it's otherwise too close to tell if one is within that margin. Signs are counted likewise. A percentage is null where the mean size is within the margin. Agreement between methods doesn't show that they're right.", "quantities": [{"quantity": "the migration volume, in Å³", "methods_and_checks": ["Plane-wave PAW DFT, from supercells' stresses, with each method on its own lattice. This kind missed its check against measurements. The main methods missed five measured migration volumes, all small, by 93% of their mean size on average. Only one was in a host with a gap, germanium, where r²SCAN has the right sign but over twice the size. No saddle's anisotropy was checked. A migration volume can depend on the supercell's size, mostly in oxides and Ge. In r²SCAN a larger supercell changed 13 of 77 migration volumes by over 10% and 0.5 Å³, with a median of 19% among those. Ten of them were among the 32 in oxides, and two among the five in Ge."], "members": [{"member": "Be on a site of Ga paired with a vacancy of Ga", "note": "The atom that moves most is Be. The guest and the vacancy have formal charges of one sign, so the pair may not stay together. In the search this pair lay above its separated parts at every Fermi level, so it isn't bound, and would last only while they can't move.", "r²SCAN": 6.0, "HSE06": 6.1, "PBEsol": 6.0}, {"member": "Ca on a site of Ga paired with a vacancy of Ga", "note": "The atom that moves most is Ga. The guest and the vacancy have formal charges of one sign, so the pair may not stay together. In the search this pair lay above its separated parts at every Fermi level, so it isn't bound, and would last only while they can't move.", "r²SCAN": -2.7, "HSE06": -2.9, "PBEsol": -2.8}, {"member": "Mg on a site of Ga paired with a vacancy of Ga", "note": "The atom that moves most is Ga. The guest and the vacancy have formal charges of one sign, so the pair may not stay together. In the search this pair lay above its separated parts at every Fermi level, so it isn't bound, and would last only while they can't move.", "r²SCAN": -2.4, "HSE06": -2.6, "PBEsol": -2.4}, {"member": "Zn on a site of Ga paired with a vacancy of Ga", "note": "The atom that moves most is Ga. The guest and the vacancy have formal charges of one sign, so the pair may not stay together. In the search this pair lay above its separated parts at every Fermi level, so it isn't bound, and would last only while they can't move.", "r²SCAN": -2.4, "HSE06": -2.6, "PBEsol": -2.4}], "agreement": {"margin": 0.7, "all methods": {"on_each_member's_sign": {"agree": 4, "disagree": 0}, "on_each_pair's_order": {"agree": 3, "disagree": 0, "too_close_to_tell": 3}}, "HSE06 against r²SCAN": {"on_each_member's_sign": {"agree": 4, "disagree": 0}, "on_each_pair's_order": {"agree": 3, "disagree": 0, "too_close_to_tell": 3}, "mean_difference": -0.125, "mean_absolute_difference_as_percent_of_the_mean_size": 5.2, "mean_absolute_difference_in_changes_between_members_as_percent_of_their_mean_size": 3.4}, "PBEsol against r²SCAN": {"on_each_member's_sign": {"agree": 4, "disagree": 0}, "on_each_pair's_order": {"agree": 3, "disagree": 0, "too_close_to_tell": 3}, "mean_difference": -0.025, "mean_absolute_difference_as_percent_of_the_mean_size": 0.7, "mean_absolute_difference_in_changes_between_members_as_percent_of_their_mean_size": 1.1}}}]}